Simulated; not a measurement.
{"film": "amorphous In–Ga oxide (In:Ga = 3:1)", "defect": "one added H", "method": "Plane-wave PAW DFT in VASP 6.6.1, with the potentials In_d, Ga_d_GW, Zn, O and H, at 450 eV, in a periodic amorphous cell of about 72 metal atoms, made self-consistent at the one k-point (¼, ¼, ¼). Each run begins with a rough one in PBEsol, which in a charged cell gives a BRMIX warning, as it starts from neutral atoms. Every run is a single point at a structure that r²SCAN relaxed in our DFT code, in a cell that a learned potential had quenched. A defect's structure is a minimum from a search about one site. It needn't be the lowest there, nor its charge the stable one. The cell has one defect for about 100 O, and a uniform background cancels any charge. Its O are matched to the perfect film's by the least movement, which also names any vacant site, and a distance from the defect is from the nearest of that site and its H. r²SCAN and LAK are meta-GGAs, and HSE06 is a screened hybrid. A quadrupole coupling, as NMR sees it, is C_Q = eQV_zz/h, where V_zz is the largest principal value in size of the electric field gradient at the nucleus, with the atoms at rest and no spin. η is that tensor's asymmetry, from 0 to 1, and near 1 the sign of C_Q means little. Q is 2.85783 for ²H, −25.58 for ¹⁷O, 772 for ¹¹⁵In, 107 for ⁷¹Ga and 122 for ⁶⁷Zn, in mb (Pyykkö, Mol. Phys. 116, 1328, 2018), the last good to 8%. The cores are frozen, so their polarisation is left out. The atoms described are any H, any hydroxyl's O, the nearest metal to any H on metal and, where electrons are trapped, the nearby metal or pair of metals whose spheres gain most s electrons in r²SCAN. Beside an H, those must also match the metals that hold the electrons in our DFT code. If that leaves no O or no metal, the most changed one is added, which is that within 4 Å whose 1s level the defect moves most, up or down. In, Ga and Zn count as bonded to O within 2.65, 2.35 and 2.5 Å, and to H within 2.45, 2.2 and 2.25, and H to O within 1.3.", "film's_making": "The film is modelled by 8 cubic, periodic and stoichiometric cells of 180 atoms, with no surface and no hydrogen of their own. A learned potential cooled each from a melt, at 10 K/ps from 1,900 to 700 K, at no pressure. r²SCAN relaxed the cells to zero pressure, though a cube keeps a shear stress of about 1 GPa, and aged them: it put a vacancy (neutral, and +2) or a proton at each O, or a hydride beside each metal atom, relaxed, undid that and relaxed again, and kept any form that was over 0.04 eV lower with no O–O or metal–metal bond. A wider search can still find lower ones. A sputtered or ALD film isn't made so, and its structure may differ.", "known_errors": "Against PySCF's r²SCAN with all electrons in 11 small molecules, the gradients at In, Ga and Zn were on average 10 to 12% too small with the usual potentials, and 2 to 4% with semicore ones, which free the next s and p shells. With either they were about 4% too small at O, and 3% too large at H. In four cells of amorphous InGaZnO₄, semicore potentials raised In's by 10%, Ga's by 9% and Zn's by 4%. No value here is corrected for that. In five defects' cells with the usual potentials, a cutoff of 600 eV or four k-points moved an element's in r²SCAN by under 1% on average. No larger cell was tried, and no second code has repeated a film.", "lab_check": "Against seven measured couplings of Zn, Ga and O in crystalline oxides and hydroxides, r²SCAN's median miss was 20%, which misses our bar of 15%, LAK's 20% and HSE06's 18%. r²SCAN's were 20 to 26% too small at three Ga, 43% at the one Zn, and up to 17% too large at three O. With semicore potentials, which we tried afterwards, its median miss was 18%. We found none at In or H, or in a film.", "series": "Quadrupole couplings: added H atoms in amorphous In–Ga oxide (In:Ga = 3:1)", "cell": {"name": "cell 2, site 74", "atoms_with_no_defect": "In54 Ga18 O108", "side_Å": 13.36, "film's_density_g/cm³": 6.51}, "charge": "−1", "hydrogen_is": "H on metal", "atoms_within_4_Å_of_the_defect_or_described_below,_by_their_numbers_in_this_cell,_xyz_in_Å": "H 180: 0.00 0.00 0.00; In 39: 0.80 1.66 -0.44; In 7: 0.33 -0.21 1.93; O 111: 1.27 -1.78 1.00; O 74: -0.29 1.91 1.63; O 122: -1.15 2.05 -1.20; O 87: -2.48 -0.89 -0.82; O 75: 2.62 0.82 0.41; O 112: 2.25 -1.36 -1.77; In 18: -1.92 0.28 -2.56; O 154: 1.61 1.49 -2.36; In 13: 3.07 -1.36 0.18; O 82: -1.22 -2.84 1.32; In 21: -2.00 2.80 0.63; O 100: -0.47 -1.48 -3.27; O 90: -1.09 -0.80 3.38; In 53: -2.19 -2.98 -0.41; Ga 68: -3.74 -0.21 0.34; Ga 62: 1.09 -2.38 -2.71; O 102: 1.48 0.58 3.51; O 165: 1.51 3.69 -0.22", "about_this_form": ["This form came from a search for H on metal, which usually isn't the lowest at this charge: in r²SCAN a hydroxyl beside a metal–metal bond is often lower."], "nuclei": [{"nucleus": "²H of atom 180", "is": "an H on metal", "neighbours_(and_how_many_O_each_metal_has)": "In at 1.90 Å (5 O), In at 1.97 Å (4 O); nearest O at 2.40 and 2.53 Å", "C_Q_MHz": {"r²SCAN": 0.032, "LAK": 0.034, "HSE06": 0.034}, "η": {"r²SCAN": 0.94, "LAK": 0.94, "HSE06": 0.94}}, {"nucleus": "¹⁷O of atom 111", "is": "the most changed O within 4 Å", "neighbours_(and_how_many_O_each_metal_has)": "In at 2.02 Å (6 O), In at 2.04 Å (5 O), In at 2.06 Å (4 O)", "from_the_defect_Å": 2.4, "in_the_perfect_film": "In at 2.01 Å (4 O), In at 2.08 Å (6 O), In at 2.11 Å (5 O)", "moved_from_there_Å": 0.26, "in_the_perfect_film_in_r²SCAN": {"C_Q_MHz": 4.36, "η": 0.99}, "C_Q_MHz": {"r²SCAN": 5.57, "LAK": 5.2, "HSE06": 5.85}, "η": {"r²SCAN": 0.41, "LAK": 0.44, "HSE06": 0.39}}, {"nucleus": "¹¹⁵In of atom 39", "is": "the nearest metal to an H on metal", "neighbours": "O at 2.09, 2.13, 2.16, 2.17 and 2.35 Å; H at 1.90 Å; nearest metal In at 3.05 Å", "from_the_defect_Å": 1.9, "in_the_perfect_film": "O at 2.08, 2.10, 2.11, 2.15 and 2.22 Å; nearest metal In at 3.18 Å", "moved_from_there_Å": 0.31, "in_the_perfect_film_in_r²SCAN": {"C_Q_MHz": 148, "η": 0.21}, "C_Q_MHz": {"r²SCAN": 107, "LAK": 108, "HSE06": 114}, "η": {"r²SCAN": 0.83, "LAK": 0.83, "HSE06": 0.83}}], "other_atoms_within_4_Å": {"columns": "the atom (and its neighbours), its distance from the defect in Å, C_Q in MHz in the perfect film in r²SCAN, the same here in r²SCAN, LAK and HSE06, and η here in r²SCAN", "rows": ["In 7 (4 O and 1 H, was 4 O) 1.96 -324 -240 -235 -252 0.97", "O 74 (In4) 2.53 3.41 -2.71 -2.45 -2.94 0.71", "O 122 (In4) 2.64 2.54 2.38 2.18 2.54 0.28", "O 87 (In2Ga) 2.76 5.65 6.08 5.65 6.34 0.14", "O 75 (In2Ga) 2.77 4.41 4.32 4.05 4.48 0.65", "O 112 (In2Ga) 3.17 5.04 4.95 4.56 5.18 0.82", "In 18 (6 O) 3.21 -150 -148 -146 -157 0.77", "O 154 (In3) 3.22 5.00 5.06 4.58 5.39 0.18", "In 13 (6 O) 3.36 304 308 306 321 0.20", "O 82 (In3) 3.36 5.55 5.09 4.69 5.35 0.45", "In 21 (6 O) 3.49 -195 142 140 149 0.77", "O 100 (In3Ga) 3.62 -2.45 -2.42 -2.24 -2.52 0.63", "O 90 (In2Ga) 3.64 5.74 5.52 5.05 5.80 0.64", "In 53 (4 O) 3.72 -331 -347 -344 -367 0.06", "Ga 68 (4 O) 3.76 15.5 15.3 15.3 16.0 0.40", "Ga 62 (4 O) 3.76 13.9 13.7 13.9 14.4 0.19", "O 102 (In3, was In3Ga) 3.85 -2.78 3.62 3.42 3.78 0.97", "O 165 (InGa2) 4.00 5.89 5.84 5.50 6.04 0.41"]}, "run_times": ["r²SCAN ground state, with core levels and field gradients, in VASP, 2 runs (180 to 181 atoms): 604 to 739 s each on 16 vCPUs (AMD EPYC, Intel Xeon).", "LAK ground state, with core levels and field gradients, in VASP (181 atoms): 730 s on 16 vCPUs (Intel Xeon).", "HSE06 ground state, with core levels and field gradients, in VASP (181 atoms): 2,543 s on 16 vCPUs (Intel Xeon)."]}